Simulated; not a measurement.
{"formula": "Na2VOF4", "space_group": "C2/c", "property": "relaxed structure and formation energy", "method": {"name": "r²SCAN+U (U = 1 eV on V)", "program": "dft", "known_error": "On oxides and halides with a U in our tests, it missed measured formation enthalpies by 0.03 eV per atom and volumes by 1% on average. Its competing phases and elements may have used one too. Put on one zero, their energies agreed within 0.13 meV per atom in nine of ten, but about one magnetic run in fifty ended in another state."}, "notes": ["A learned potential took the relaxation's first steps, and DFT finished it. No distortion of lower symmetry was looked for, except any that an order of spins or orbitals brings, so the crystal may be unstable against one.", "The hull is built from a list of measured and predicted phases of these elements, in the same method. Most of those were relaxed by a learned potential and then loosely by DFT, which in a few left the potential's cell as it was.", "The energies of the metals with a U, and of O₂, F₂ and Cl₂, each have a shift that is fitted to measured formation enthalpies.", "In our tests on fluorides of Cr and Co, the method favoured the metal's higher valence by about 0.2 eV per metal atom, which bears on the energy above the hull.", "A label such as Na1 counts that element's sites, in the structure's order.", "The formation energy is relative to bcc Na, V's fitted energy, O₂'s fitted energy and F₂'s fitted energy.", "Our list of phases has no other structure of this formula, so none was compared.", "In our tests on five chlorides and bromides, the gap in r²SCAN with a U was up to 1.5 eV too narrow. We have tested no fluoride, whose gap may be several eV too narrow.", "r²SCAN+U can choose the wrong magnetic order, or give one to a crystal that really has none.", "A U can give moments to a compound with one d electron that really has none, as it does the metal SrVO₃, and VO₂, whose ions really pair."], "caution": "Some of these results are doubtful; see the notes after them.", "structure": {"cell": {"a": 12.628, "b": 10.198, "c": 6.722, "beta": 107.11}, "sites": [["Na", "8f", 0.1019, 0.1062, 0.1241], ["Na", "8f", 0.1667, 0.4039, 0.0312], ["V", "8f", 0.1347, 0.2626, 0.5818], ["O", "8f", 0.0133, 0.3263, 0.5116], ["F", "8f", 0.0932, 0.0909, 0.4611], ["F", "8f", 0.1544, 0.1877, 0.8494], ["F", "8f", 0.1885, 0.3027, 0.3437], ["F", "8f", 0.2121, 0.4151, 0.7271]], "relaxed_in": "r²SCAN+U (U = 1 eV on V)", "before_relaxation": {"source": "a calculated one from the Materials Project", "space_group": "C2/c", "cell": {"a": 12.88, "b": 10.459, "c": 6.852, "beta": 106.73}, "sites": [["Na", "8f", 0.1029, 0.1031, 0.1251], ["Na", "8f", 0.1654, 0.4033, 0.0332], ["V", "8f", 0.1353, 0.2639, 0.5828], ["O", "8f", 0.0145, 0.3304, 0.5118], ["F", "8f", 0.0909, 0.0939, 0.4621], ["F", "8f", 0.1532, 0.1894, 0.8492], ["F", "8f", 0.1899, 0.3016, 0.3443], ["F", "8f", 0.2119, 0.4157, 0.7274]]}}, "values": {"formation_energy_eV_per_atom": -2.979, "energy_above_hull_meV_per_atom": 0, "band_gap_eV": 2.5, "gap_is_direct": true, "least_direct_gap_eV": 2.5, "density_g_per_cm3": 3.03, "volume_Å3_per_atom": 12.93, "magnetic_order": "ferromagnetic", "kind_of_order_is_decided_in_this_method": false, "net_moment_μB_per_formula_unit": 1.0, "dimensions_of_bonding": 3, "is_polar": false, "nearest_neighbours_Å": {"V–O": 1.6, "V–F": 1.9, "Na–F": 2.24}, "neighbours": {"Na1": "6 F at 2.28 to 2.54 Å and 1 O at 2.68 Å", "Na2": "5 F at 2.24 to 2.50 Å and 1 O at 2.34 Å", "V": "1 O at 1.60 Å and 5 F (4 at 1.90 to 1.96 and 1 at 2.24 Å) [VOF₅ octahedron, uneven bonds, angles 71 to 107°]", "O": "1 V at 1.60 Å and 2 Na at 2.34 and 2.68 Å", "F1, F2 and F4": "1 V at 1.90 to 1.94 Å and 3 Na at 2.24 to 2.50 Å", "F3": "2 V at 1.96 and 2.24 Å and 2 Na at 2.28 and 2.54 Å"}, "shortest_distances_of_other_pairs_Å": {"Na–Na": 3.25, "Na–V": 3.26, "V–V": 3.41}, "lowest_mixture_of_other_formulas": [{"formula": "Na3VF6", "space_group": "P2_1/c", "share_of_atoms": 0.625, "formation_energy_eV_per_atom": -3.127, "structure_is_from": "the Materials Project"}, {"formula": "NaVO2F2", "space_group": "P2_1", "share_of_atoms": 0.375, "formation_energy_eV_per_atom": -2.71, "structure_is_from": "the Materials Project"}], "energy_above_that_mixture_meV_per_atom": -8}, "notes_on_the_results": {"notes": ["The lowest orders that were compared lie within 1 meV per magnetic atom of each other, so in this method the crystal would order only below about 10 K, if at all, unless other pairs of spins couple more strongly.", "Through its 1 O and 6 F, Na1 shares a face with 1 Na, edges with 3 Na and 3 V, and corners with 3 Na and 2 V. Through its 1 O and 5 F, Na2 shares a face with 1 Na, edges with 2 Na and 2 V, and corners with 3 Na (Na–F–Na 113 to 119°) and 3 V. Through its 1 O and 5 F, V shares edges with 5 Na and 1 V, and corners with 5 Na.", "The relaxed crystal is itself among the listed phases, one from the Materials Project, and the Materials Project or the COD lists a sample in its space group.", "The magnetic order is undecided, since the lowest states are too close to rank with confidence.", "The gap depends on the order: in r²SCAN+U and on the same k-points, another state, with opposed spins and no net moment, has a gap that is 0.08 eV wider.", "Occupations of the d shells' natural orbitals, out of 1 for each spin, with U = 1 eV on V: V, majority 0.99, 0.36, 0.29, 0.28, 0.20 and minority 0.31, 0.23, 0.22, 0.19, 0.08.", "The electrons with a U may settle in several states, and this is the lowest that a search found in this cell.", "The band gap is direct, at Γ. Both edges of the gap belong to the majority spin."]}, "run_times": {"relaxation_and_ground_state": ["The learned potential PET-OMat, first guess at the structure, which DFT may not use (32 atoms): 9 s on 4 vCPUs (AMD EPYC).", "r²SCAN+U single point, 20 runs (spin-polarised): from 11 s (32 atoms, 30 k-points) to 1.9 min (32 atoms, 108 k-points) on 16 vCPUs (AMD EPYC), summing to 9.2 min.", "r²SCAN+U single point, 3 runs (32 atoms, light settings): from 17 s (30 k-points) to 20 s (12 k-points, spin-polarised) on 4 vCPUs (AMD EPYC), summing to 54 s.", "r²SCAN+U search for the lowest filling of the orbitals, 2 runs (32 atoms, 9 k-points, spin-polarised, light settings): 24 to 27 s each on 4 vCPUs (AMD EPYC).", "r²SCAN+U relaxation (32 atoms, 30 k-points, spin-polarised, 6 steps): 27 s on 16 vCPUs (AMD EPYC).", "r²SCAN+U single point with band energies, 2 runs (32 atoms, 108 k-points, spin-polarised): 28 s (bands at 15 k-points) and 47 s (bands at 80 k-points) on 16 vCPUs (AMD EPYC).", "Together these used 3.0 vCPU-hours."]}}